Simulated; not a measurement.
{"formula": "C2H6BaN4O5", "space_group": "P2_1/c", "property": "relaxed structure and formation energy", "method": {"name": "r²SCAN+rVV10", "program": "dft", "known_error": "On molecular and organic crystals with hydrogen in our tests, none with a Hubbard U, it put 14 formation energies 0.1 eV per atom below their measured enthalpies, and made volumes 5% too small, on average. Its competing phases and elements may have used any of our builds. Put on one zero, their energies agreed within 0.13 meV per atom in nine of ten, but about one magnetic run in fifty ended in another state."}, "notes": ["The hull is built from a list of measured and predicted phases of these elements, in the same method. Most of those were relaxed by a learned potential and then loosely by DFT, which in a few left the potential's cell as it was.", "The formation energy leaves out zero-point energy, which matters with so much hydrogen.", "An organic compound can lie far above the hull and still keep, since its bonds change only over high barriers.", "The groups are judged by their atoms' distances, and leave out bonds to metals.", "A label such as C1 counts that element's sites, in the structure's order.", "The formation energy is relative to bcc Ba, graphite, O₂ molecules, N₂ molecules and H₂ molecules.", "Our list of phases has no other structure of this formula, so none was compared.", "The relaxed crystal is itself among the listed phases, one from the Materials Project.", "The gap in r²SCAN+rVV10 is typically 20 to 30% too narrow, by our tests."], "structure": {"cell": {"a": 6.457, "b": 11.475, "c": 10.033, "beta": 90.98}, "sites": [["Ba", "4e", 0.0888, 0.1905, 0.0801], ["C", "4e", 0.1283, 0.5995, 0.6932], ["C", "4e", 0.1871, 0.9567, 0.3214], ["O", "4e", 0.0322, 0.6944, 0.6966], ["O", "4e", 0.1769, 0.5475, 0.5866], ["O", "4e", 0.251, 0.5787, 0.2932], ["O", "4e", 0.4084, 0.1204, 0.9079], ["O", "4e", 0.4747, 0.2465, 0.6837], ["N", "4e", 0.1995, 0.5994, 0.9384], ["N", "4e", 0.2227, 0.0705, 0.3357], ["N", "4e", 0.244, 0.5163, 0.0268], ["N", "4e", 0.2561, 0.0853, 0.466], ["H", "4e", 0.2479, 0.557, 0.1974], ["H", "4e", 0.3043, 0.5086, 0.3388], ["H", "4e", 0.4288, 0.1709, 0.8295], ["H", "4e", 0.4306, 0.6862, 0.3017], ["H", "4e", 0.4564, 0.6987, 0.8819], ["H", "4e", 0.4522, 0.5936, 0.5689]], "relaxed_in": "r²SCAN+rVV10", "before_relaxation": {"source": "a measured one from the Crystallography Open Database", "space_group": "P2_1/c", "cell": {"a": 6.677, "b": 11.464, "c": 10.085, "beta": 90.86}, "sites": [["Ba", "4e", 0.0937, 0.1908, 0.0797], ["C", "4e", 0.1167, 0.6006, 0.6929], ["C", "4e", 0.1793, 0.9546, 0.3209], ["O", "4e", 0.016, 0.6925, 0.6966], ["O", "4e", 0.1695, 0.5501, 0.5868], ["O", "4e", 0.2456, 0.5871, 0.2959], ["O", "4e", 0.411, 0.1153, 0.9115], ["O", "4e", 0.4673, 0.2408, 0.6802], ["N", "4e", 0.1862, 0.6022, 0.937], ["N", "4e", 0.2224, 0.0676, 0.3337], ["N", "4e", 0.237, 0.5195, 0.0253], ["N", "4e", 0.2575, 0.0819, 0.4641], ["H", "4e", 0.2489, 0.5826, 0.2212], ["H", "4e", 0.3074, 0.5373, 0.3307], ["H", "4e", 0.4164, 0.1503, 0.8469], ["H", "4e", 0.4612, 0.6998, 0.3046], ["H", "4e", 0.4622, 0.6937, 0.8867], ["H", "4e", 0.4803, 0.5919, 0.579]]}}, "values": {"formation_energy_eV_per_atom": -0.988, "energy_above_hull_meV_per_atom": 157, "cohesive_energy_eV_per_atom": 4.6, "band_gap_eV": 4.79, "gap_is_direct": false, "least_direct_gap_eV": 4.81, "density_g_per_cm3": 2.71, "volume_Å3_per_atom": 10.32, "magnetic_order": "none", "covalent_groups_of_non_metals_per_formula_unit": {"C2N4O2": 1, "H2O": 3}, "dimensions_of_bonding": 2, "is_polar": false, "nearest_neighbours_Å": {"O–H": 0.97, "C–O": 1.25, "N–N": 1.32, "C–N": 1.33, "Ba–O": 2.73}, "neighbours": {"Ba": "7 O at 2.73 to 2.89 Å and 3 N (2 at 3.02 and 1 at 3.05 Å)", "C1": "2 O at 1.25 and 1.27 Å (124° apart) and 1 C at 1.48 Å", "C2": "2 N at 1.33 and 1.34 Å (112° apart) and 1 C at 1.48 Å", "O1 and O2": "1 C at 1.25 to 1.27 Å and 2 Ba at 2.73 to 2.89 Å", "O3, O4 and O5": "2 H at 0.97 to 0.99 Å (104° apart) and 1 Ba at 2.78 to 2.86 Å", "N1 and N2": "1 N at 1.33 Å, 1 C at 1.33 to 1.34 Å (N–N–C 104 to 105°) and 1 Ba at 3.02 to 3.05 Å", "N3": "2 N at 1.32 and 1.33 Å (110° apart)", "N4": "2 N at 1.32 and 1.33 Å (109° apart) and 1 Ba at 3.02 Å", "H1": "1 O at 0.99 Å, facing 1 N at 1.77 Å (O–H···N 179°)", "H2 and H6": "1 O at 0.98 Å, facing 1 O at 1.76 to 1.87 Å (O–H···O 161 to 175°)", "H3 and H4": "1 O at 0.99 Å, facing 1 O at 1.70 to 1.73 Å (O–H···O 173 to 174°)", "H5": "1 O at 0.97 Å, facing 1 N at 2.10 Å (O–H···N 150°)"}, "shortest_distances_of_other_pairs_Å": {"Ba–C": 3.23}, "lowest_mixture_of_other_formulas": [{"formula": "NH4CH2O2N", "space_group": "Ibam", "share_of_atoms": 0.611, "formation_energy_eV_per_atom": -0.731, "structure_is_from": "the Materials Project"}, {"formula": "BaCO3", "space_group": "Pnma", "share_of_atoms": 0.278, "formation_energy_eV_per_atom": -2.494, "structure_is_from": "the Materials Project"}, {"formula": "N2", "space_group": "P4_2/mnm", "share_of_atoms": 0.111, "formation_energy_eV_per_atom": -0.047, "structure_is_from": "the Materials Project"}], "energy_above_that_mixture_meV_per_atom": 157}, "measured": ["Measured at 200 K: a = 6.677 Å, b = 11.464 Å, c = 10.085 Å and β = 90.86° (Inorganic Chemistry, 2009; COD 4303345). The relaxed volume is 3.7% smaller. In the measured cell, the relaxed fractional coordinates put every atom but H within 0.11 Å of its measured place, and every H within 0.38 Å. A measured place of H is often rough, above all where it was found with X-rays, which hardly see H and put it too near the atom that it is bonded to.", "Measured: volume 10.72 Å³/atom (200 K, diffraction)."], "notes_on_the_results": {"notes": ["DFT reaches this structure both by itself and after a learned potential has taken the relaxation's first steps. No distortion of lower symmetry was looked for, except any that an order of spins or orbitals brings, so the crystal may be unstable against one.", "Through its 7 O and 3 N, Ba shares an edge with 1 Ba, and corners with 2 Ba. That count leaves out C.", "The strongest bonds, judged by their lengths, form layers, and the shortest contact between those is O–H at 1.70 Å. Between atoms other than H it is O–O at 2.68 Å.", "No moments survive from a start with parallel spins.", "The band gap is indirect, from a point near k = (0.36, 0.39, −0.42) to the zone-boundary point k = (0.5, 0, 0). The least direct gap lies at a point near k = (0.36, 0.11, 0.42). Here k is in the reciprocal axes of the conventional cell."]}, "run_times": {"relaxation_and_ground_state": ["The learned potential PET-MAD, first guess at the structure, which DFT may not use (72 atoms): 50 s on 4 vCPUs (AMD EPYC).", "r²SCAN+rVV10 single point, 2 runs (72 atoms, 12 k-points, spin-polarised): 21 to 23 s each on 16 vCPUs (AMD EPYC).", "r²SCAN+rVV10 relaxation, 3 runs (72 atoms, 12 k-points): from 19 s (5 steps) to 48 s (13 steps) on 16 vCPUs (AMD EPYC), summing to 95 s.", "r²SCAN+rVV10 relaxation (72 atoms, 60 k-points, 2 steps): 4 s on one H100 GPU.", "r²SCAN+rVV10 single point with band energies, 2 runs (72 atoms, 12 k-points): 19 s (bands at 42 k-points) and 29 s (bands at 50 k-points) on 16 vCPUs (AMD EPYC).", "Together these used 53 vCPU-minutes and 4 s of an H100."]}}